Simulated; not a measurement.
{"formula": "K2Cd(CN)4", "space_group": "Fd-3m", "property": "relaxed structure and ground state", "method": {"name": "PBE0", "program": "dft", "in_general": "The crystal is relaxed with density functional theory in a plane-wave PAW code, using PBE0, a hybrid functional with a quarter of exact exchange, with spin. DFT starts from a learned potential's guess (PET-MAD or PET-OMat) where that lies near the starting structure, and from the starting structure too where the guess goes far. A few collinear magnetic orders are tried wherever a moment survives, and the relaxation keeps the starting symmetry unless such an order lowers it. All this is at 0 K, for perfectly ordered crystals, without zero-point energy, spin–orbit coupling, a Hubbard U or long-range dispersion forces. Here r²SCAN relaxes each crystal first and searches its magnetic orders. PBE0 then relaxes it again on a coarser k-mesh, and its energy is corrected to the usual mesh by the change that r²SCAN shows between the two. In HSE06, where we tested it, that leaves an error of about 2 meV per atom in an insulator, and up to 20 in a metal. Where both functionals give a crystal no moments and a gap of over 0.15 eV, and r²SCAN shows that the coarser mesh displaces its structure, that is corrected in the same way."}, "values": {"volume_Å3_per_atom": 24.8, "density_g_per_cm3": 1.79, "formation_energy_eV_per_atom": -0.071, "band_gap_eV": 8.49, "least_direct_gap_eV": 8.57, "magnetic_order": "none"}, "structure": {"origin_choice": 2, "cell": {"a": 12.972}, "sites": [["K", "16c", 0, 0, 0], ["Cd", "8b", 0.375, 0.375, 0.375], ["C", "32e", 0.2764, 0.2764, 0.2764], ["N", "32e", 0.2249, 0.2249, 0.2249]], "relaxed_in": "PBE0", "starting_structure": "a calculated one from the Materials Project", "before_relaxation": {"space_group": "Fd-3m", "origin_choice": 2, "cell": {"a": 13.063}, "sites": [["K", "16c", 0, 0, 0], ["Cd", "8b", 0.375, 0.375, 0.375], ["C", "32e", 0.2767, 0.2767, 0.2767], ["N", "32e", 0.2249, 0.2249, 0.2249]]}}, "notes_on_the_results": {"notes": ["Relaxed K₂Cd(CN)₄: space group Fd-3m, 22 atoms in the primitive cell, 24.80 Å³ per atom, 1.79 g/cm³", "Neighbours: K has 6 N at 2.95 Å [KN₆ octahedron, angles 77 to 103°]. Cd has 4 C at 2.22 Å [CdC₄ tetrahedron]. C has 1 N at 1.16 Å and 1 Cd at 2.22 Å (N–C–Cd 180°). N has 1 C at 1.16 Å and 3 K at 2.95 Å.", "Formation energy: −0.071 eV per atom, from bcc K (space group Im-3m), hcp Cd (space group P6_3/mmc), graphite (space group P6_3/mmc) and N₂ molecules.", "Magnetism: no moments.", "r²SCAN had relaxed the crystal to 24.21 Å³ per atom.", "Band gap (PBE0): 8.49 eV, indirect, from X to Γ. The least direct gap is 8.57 eV, at X. On this structure r²SCAN's gap is 6.55 eV, and its least direct gap is 6.63 eV."]}, "run_times": {"this_calculation": ["The learned potential PET-MAD, first guess at the structure, which DFT may not use (22 atoms): 13 s on 4 vCPUs (AMD EPYC).", "r²SCAN single point, 4 runs (22 atoms): from 8 s (2×2×2 k-mesh) to 43 s (16 k-points, spin-polarised) on 4 vCPUs (Intel Xeon), summing to 78 s.", "r²SCAN relaxation (22 atoms, 16 k-points, 4 steps): 15 s on 4 vCPUs (Intel Xeon).", "PBE0 relaxation (22 atoms, 2×2×2 k-mesh, 5 steps): 22 s on 16 vCPUs (AMD EPYC).", "r²SCAN single point with band energies, 2 runs (22 atoms, 16 k-points): 6 s (bands at 18 k-points) and 11 s (bands at 22 k-points) on 16 vCPUs.", "r²SCAN single point with band energies (22 atoms, 16 k-points, bands at 6 k-points): 8 s on 4 vCPUs (Intel Xeon).", "PBE0 single point (22 atoms, 2×2×2 k-mesh): 14 s on 16 vCPUs (Intel Xeon).", "Together these used 22 vCPU-minutes."]}}